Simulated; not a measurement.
{"series": "Ions by the loss of Cl from TaClX, in the gas", "what_changes": "the ligand X", "about": "These values are gathered from the members' own records, and the series may have further members that aren't given here. A pair of members is compared in the methods that have both. The methods disagree on it if two put it in opposite orders, each by more than any stated margin, and it's otherwise too close to tell if one is within that margin. Signs are counted likewise. A percentage is null where the mean size is within the margin. Agreement between methods doesn't show that they're right.", "quantities": [{"quantity": "the threshold at 0 K of dissociative attachment, with the electron on what is lost, in eV", "methods_and_checks": ["A threshold is the least energy that an electron has to bring for the parts at rest, with no barrier or resonance calculated, and a negative one means that the step gives out energy. Single points in PySCF, in a triple-zeta basis with diffuse functions (quadruple zeta for CCSD(T)), on ωB97X-D3(BJ) structures, with a shared spin–orbit shift and, unless the value is vertical, zero-point energy. A member may never have been made. Each ion has the lowest form that any start reached. Other isomers weren't searched for, and may lie lower. Thresholds of attachment aren't checked against measurements."], "members": [{"member": "e⁻ + TaHCl → TaH + Cl⁻ (X = H)", "note": "The methods disagree on the spin of TaH: the quintet is lower in PBE0-D3(BJ) and r²SCAN-D4, by up to 0.21 eV. The relaxed TaH is taken as the triplet in every method. The spin–orbit shift, which is only rough for a transition metal's ions, is 0.32 eV for this value. Its own record has more doubts.", "ωB97M-V": 1.13, "PBE0-D3(BJ)": 1.5, "r²SCAN-D4": 1.41, "B2GP-PLYP-D3(BJ)": 1.31, "CCSD(T)": 1.19}, {"member": "e⁻ + TaMeCl → TaMe + Cl⁻ (X = Me)", "note": "The methods disagree on the spin of TaMeCl: the doublet is lower in ωB97M-V, by up to 0.07 eV. The relaxed TaMeCl is taken as the quartet in every method.", "ωB97M-V": 1.1, "PBE0-D3(BJ)": 1.47, "r²SCAN-D4": 1.57, "B2GP-PLYP-D3(BJ)": 1.28, "CCSD(T)": 1.19}, {"member": "e⁻ + TaEtCl → TaEt + Cl⁻ (X = Et)", "note": "TaEtCl has 2 further Ta–H contacts at a bonding distance (2.09 Å). The methods disagree on the spin of TaEtCl: the quartet is lower in PBE0-D3(BJ), by up to 0.05 eV. The relaxed TaEtCl is taken as the doublet in every method. In the reference determinant of CCSD(T), TaEtCl is a mixture of spins (⟨S²⟩ is 1.05, against 0.75 for a pure doublet), which makes CCSD(T) less sure.", "ωB97M-V": 1.61, "PBE0-D3(BJ)": 1.72, "r²SCAN-D4": 1.9, "B2GP-PLYP-D3(BJ)": 1.7, "CCSD(T)": 1.62}, {"member": "e⁻ + TaFCl → TaF + Cl⁻ (X = F)", "note": "The doublet of TaFCl lies too close to its quartet to be sure of its spin. In the reference determinant of CCSD(T), TaF is a mixture of spins (⟨S²⟩ is 2.16, against 2.00 for a pure triplet), which makes CCSD(T) and B2GP-PLYP-D3(BJ) less sure.", "ωB97M-V": 1.23, "PBE0-D3(BJ)": 1.65, "r²SCAN-D4": 1.83, "B2GP-PLYP-D3(BJ)": 1.54, "CCSD(T)": 1.33}, {"member": "e⁻ + TaCl2 → TaCl + Cl⁻ (X = Cl)", "note": "The methods disagree on the spin of TaCl2: the doublet is lower in ωB97M-V, by up to 0.03 eV. The relaxed TaCl2 is taken as the quartet in every method. The methods disagree on the spin of TaCl: the quintet is lower in PBE0-D3(BJ) and r²SCAN-D4, by up to 0.22 eV. The relaxed TaCl is taken as the triplet in every method. Its own record has more doubts.", "ωB97M-V": 1.33, "PBE0-D3(BJ)": 1.76, "r²SCAN-D4": 1.88, "B2GP-PLYP-D3(BJ)": 1.64, "CCSD(T)": 1.48}, {"member": "e⁻ + TaClBr → TaBr + Cl⁻ (X = Br)", "note": "The methods disagree on the spin of TaClBr: the doublet is lower in ωB97M-V, by up to 0.02 eV. The relaxed TaClBr is taken as the quartet in every method. The methods disagree on the spin of TaBr: the quintet is lower in PBE0-D3(BJ) and r²SCAN-D4, by up to 0.28 eV. The relaxed TaBr is taken as the triplet in every method. Its own record has more doubts.", "ωB97M-V": 1.37, "PBE0-D3(BJ)": 1.79, "r²SCAN-D4": 1.91, "B2GP-PLYP-D3(BJ)": 1.68, "CCSD(T)": 1.53}, {"member": "e⁻ + TaCl(NH2) → Ta(NH2) + Cl⁻ (X = NH2, amido)", "note": "The methods disagree on the spin of TaCl(NH2): the quartet is lower in PBE0-D3(BJ) and r²SCAN-D4, by up to 0.13 eV. The relaxed TaCl(NH2) is taken as the doublet in every method. In ωB97M-V, TaCl(NH2) is a mixture of spins (⟨S²⟩ is 0.95, against 0.75 for a pure doublet), and no energy is corrected for that. Its own record has more doubts.", "ωB97M-V": 1.43, "PBE0-D3(BJ)": 1.48, "r²SCAN-D4": 1.54, "B2GP-PLYP-D3(BJ)": 1.52, "CCSD(T)": 1.43}, {"member": "e⁻ + TaCl(NMe2) → Ta(NMe2) + Cl⁻ (X = NMe2, dimethylamido)", "note": "The methods disagree on the spin of TaCl(NMe2): the quartet is lower in PBE0-D3(BJ) and r²SCAN-D4, by up to 0.08 eV. The relaxed TaCl(NMe2) is taken as the doublet in every method. In ωB97M-V, TaCl(NMe2) is a mixture of spins (⟨S²⟩ is 0.94, against 0.75 for a pure doublet), and no energy is corrected for that. Its own record has more doubts.", "ωB97M-V": 1.47, "PBE0-D3(BJ)": 1.54, "r²SCAN-D4": 1.61, "B2GP-PLYP-D3(BJ)": 1.54, "CCSD(T)": 1.49}, {"member": "e⁻ + TaCl(OH) → Ta(OH) + Cl⁻ (X = OH, hydroxo)", "note": "The methods disagree on the spin of TaCl(OH): the doublet is lower in ωB97M-V, by up to 0.12 eV. The relaxed TaCl(OH) is taken as the quartet in every method. In the reference determinant of CCSD(T), Ta(OH) is a mixture of spins (⟨S²⟩ is 2.20, against 2.00 for a pure triplet), which makes CCSD(T) and B2GP-PLYP-D3(BJ) less sure.", "ωB97M-V": 1.44, "PBE0-D3(BJ)": 1.81, "r²SCAN-D4": 1.98, "B2GP-PLYP-D3(BJ)": 1.74, "CCSD(T)": 1.53}, {"member": "e⁻ + TaCl(OMe) → Ta(OMe) + Cl⁻ (X = OMe, methoxo)", "note": "The methods disagree on the spin of TaCl(OMe): the quartet is lower in PBE0-D3(BJ) and r²SCAN-D4, by up to 0.14 eV. The relaxed TaCl(OMe) is taken as the doublet in every method. In ωB97M-V, TaCl(OMe) is a mixture of spins (⟨S²⟩ is 0.96, against 0.75 for a pure doublet), and no energy is corrected for that. Its own record has more doubts.", "ωB97M-V": 1.83, "PBE0-D3(BJ)": 1.9, "r²SCAN-D4": 2.14, "B2GP-PLYP-D3(BJ)": 1.97, "CCSD(T)": 1.78}, {"member": "e⁻ + TaCl(OEt) → Ta(OEt) + Cl⁻ (X = OEt, ethoxo)", "note": "The methods disagree on the spin of TaCl(OEt): the quartet is lower in PBE0-D3(BJ) and r²SCAN-D4, by up to 0.14 eV. The relaxed TaCl(OEt) is taken as the doublet in every method. In ωB97M-V, TaCl(OEt) is a mixture of spins (⟨S²⟩ is 0.96, against 0.75 for a pure doublet), and no energy is corrected for that. Its own record has more doubts.", "ωB97M-V": 1.84, "PBE0-D3(BJ)": 1.9, "r²SCAN-D4": 2.14, "B2GP-PLYP-D3(BJ)": 1.97, "CCSD(T)": 1.79}], "agreement": {"margin": 0.05, "all methods": {"on_each_member's_sign": {"agree": 11, "disagree": 0}, "on_each_pair's_order": {"agree": 33, "disagree": 8, "too_close_to_tell": 14}}, "PBE0-D3(BJ) against ωB97M-V": {"on_each_member's_sign": {"agree": 11, "disagree": 0}, "on_each_pair's_order": {"agree": 35, "disagree": 8, "too_close_to_tell": 12}, "mean_difference": 0.249, "mean_absolute_difference_as_percent_of_the_mean_size": 17.4, "mean_absolute_difference_in_changes_between_members_as_percent_of_their_mean_size": 65.7}, "r²SCAN-D4 against ωB97M-V": {"on_each_member's_sign": {"agree": 11, "disagree": 0}, "on_each_pair's_order": {"agree": 37, "disagree": 7, "too_close_to_tell": 11}, "mean_difference": 0.375, "mean_absolute_difference_as_percent_of_the_mean_size": 26.2, "mean_absolute_difference_in_changes_between_members_as_percent_of_their_mean_size": 69.3}, "B2GP-PLYP-D3(BJ) against ωB97M-V": {"on_each_member's_sign": {"agree": 11, "disagree": 0}, "on_each_pair's_order": {"agree": 41, "disagree": 4, "too_close_to_tell": 10}, "mean_difference": 0.192, "mean_absolute_difference_as_percent_of_the_mean_size": 13.4, "mean_absolute_difference_in_changes_between_members_as_percent_of_their_mean_size": 39.0}, "CCSD(T) against ωB97M-V": {"on_each_member's_sign": {"agree": 11, "disagree": 0}, "on_each_pair's_order": {"agree": 43, "disagree": 1, "too_close_to_tell": 11}, "mean_difference": 0.0527, "mean_absolute_difference_as_percent_of_the_mean_size": 4.9, "mean_absolute_difference_in_changes_between_members_as_percent_of_their_mean_size": 29.8}}}, {"quantity": "the threshold at 0 K of dissociative ionisation, in eV", "methods_and_checks": ["A threshold is the least energy that an electron has to bring for the parts at rest, with no barrier or resonance calculated, and a negative one means that the step gives out energy. Single points in PySCF, in a triple-zeta basis with diffuse functions (quadruple zeta for CCSD(T)), on ωB97X-D3(BJ) structures, with a shared spin–orbit shift and, unless the value is vertical, zero-point energy. A member may never have been made. Each ion has the lowest form that any start reached. Other isomers weren't searched for, and may lie lower. The check that follows covers only the members that are marked as within it. On 16 measured thresholds of dissociative ionisation (of halomethanes, three hydrides and three carbonyls), ωB97M-V is off by a mean of 0.25 eV (2.1%), which passes the limit of 3% that was set beforehand, as do its trends."], "members": [{"member": "e⁻ + TaHCl → TaH⁺ + Cl + 2 e⁻ (X = H)", "note": "The doublet of TaHCl lies too close to its quartet to be sure of its spin.", "ωB97M-V": 12.05, "PBE0-D3(BJ)": 12.12, "r²SCAN-D4": 12.2, "B2GP-PLYP-D3(BJ)": 12.04, "CCSD(T)": 12.04}, {"member": "e⁻ + TaMeCl → TaMe⁺ + Cl + 2 e⁻ (X = Me)", "note": "The methods disagree on the spin of TaMeCl: the doublet is lower in ωB97M-V, by up to 0.07 eV. The relaxed TaMeCl is taken as the quartet in every method.", "ωB97M-V": 11.69, "PBE0-D3(BJ)": 11.68, "r²SCAN-D4": 11.73, "B2GP-PLYP-D3(BJ)": 11.67, "CCSD(T)": 11.71}, {"member": "e⁻ + TaEtCl → TaEt⁺ (rearranged) + Cl + 2 e⁻ (X = Et)", "note": "TaEtCl has 2 further Ta–H contacts at a bonding distance (2.09 Å). TaEt⁺ has 1 new Ta–C contact at a bonding distance (2.53 Å) and 1 new Ta–H contact at a bonding distance (2.18 Å). So this value isn't comparable with an intact ion's. The methods disagree on the spin of TaEtCl: the quartet is lower in PBE0-D3(BJ), by up to 0.05 eV. The relaxed TaEtCl is taken as the doublet in every method. In the reference determinant of CCSD(T), TaEtCl is a mixture of spins (⟨S²⟩ is 1.05, against 0.75 for a pure doublet), which makes CCSD(T) less sure.", "ωB97M-V": 11.9, "PBE0-D3(BJ)": 11.61, "r²SCAN-D4": 11.74, "B2GP-PLYP-D3(BJ)": 11.81, "CCSD(T)": 11.86}, {"member": "e⁻ + TaFCl → TaF⁺ + Cl + 2 e⁻ (X = F)", "note": "The doublet of TaFCl lies too close to its quartet to be sure of its spin.", "ωB97M-V": 12.56, "PBE0-D3(BJ)": 12.62, "r²SCAN-D4": 12.73, "B2GP-PLYP-D3(BJ)": 12.62, "CCSD(T)": 12.57}, {"member": "e⁻ + TaCl2 → TaCl⁺ + Cl + 2 e⁻ (X = Cl)", "note": "The methods disagree on the spin of TaCl2: the doublet is lower in ωB97M-V, by up to 0.03 eV. The relaxed TaCl2 is taken as the quartet in every method.", "ωB97M-V": 12.53, "PBE0-D3(BJ)": 12.54, "r²SCAN-D4": 12.61, "B2GP-PLYP-D3(BJ)": 12.57, "CCSD(T)": 12.56}, {"member": "e⁻ + TaClBr → TaBr⁺ + Cl + 2 e⁻ (X = Br)", "note": "The methods disagree on the spin of TaClBr: the doublet is lower in ωB97M-V, by up to 0.02 eV. The relaxed TaClBr is taken as the quartet in every method.", "ωB97M-V": 12.47, "PBE0-D3(BJ)": 12.46, "r²SCAN-D4": 12.52, "B2GP-PLYP-D3(BJ)": 12.48, "CCSD(T)": 12.5}, {"member": "e⁻ + TaCl(NH2) → Ta(NH2)⁺ + Cl + 2 e⁻ (X = NH2, amido)", "note": "The methods disagree on the spin of TaCl(NH2): the quartet is lower in PBE0-D3(BJ) and r²SCAN-D4, by up to 0.13 eV. The relaxed TaCl(NH2) is taken as the doublet in every method. In ωB97M-V, TaCl(NH2) is a mixture of spins (⟨S²⟩ is 0.95, against 0.75 for a pure doublet), and no energy is corrected for that. Its own record has more doubts.", "ωB97M-V": 12.02, "PBE0-D3(BJ)": 11.76, "r²SCAN-D4": 11.89, "B2GP-PLYP-D3(BJ)": 11.91, "CCSD(T)": 11.95}, {"member": "e⁻ + TaCl(NMe2) → Ta(NMe2)⁺ + Cl + 2 e⁻ (X = NMe2, dimethylamido)", "note": "The methods disagree on the spin of TaCl(NMe2): the quartet is lower in PBE0-D3(BJ) and r²SCAN-D4, by up to 0.08 eV. The relaxed TaCl(NMe2) is taken as the doublet in every method. In ωB97M-V, TaCl(NMe2) is a mixture of spins (⟨S²⟩ is 0.94, against 0.75 for a pure doublet), and no energy is corrected for that. Its own record has more doubts.", "ωB97M-V": 11.72, "PBE0-D3(BJ)": 11.41, "r²SCAN-D4": 11.55, "B2GP-PLYP-D3(BJ)": 11.55, "CCSD(T)": 11.65}, {"member": "e⁻ + TaCl(OH) → Ta(OH)⁺ + Cl + 2 e⁻ (X = OH, hydroxo)", "note": "The methods disagree on the spin of TaCl(OH): the doublet is lower in ωB97M-V, by up to 0.12 eV. The relaxed TaCl(OH) is taken as the quartet in every method. The doublet of Ta(OH)⁺ lies too close to its quartet to be sure of its spin.", "ωB97M-V": 11.97, "PBE0-D3(BJ)": 11.99, "r²SCAN-D4": 12.1, "B2GP-PLYP-D3(BJ)": 12.03, "CCSD(T)": 12.01}, {"member": "e⁻ + TaCl(OMe) → Ta(OMe)⁺ + Cl + 2 e⁻ (X = OMe, methoxo)", "note": "The methods disagree on the spin of TaCl(OMe): the quartet is lower in PBE0-D3(BJ) and r²SCAN-D4, by up to 0.14 eV. The relaxed TaCl(OMe) is taken as the doublet in every method. In ωB97M-V, TaCl(OMe) is a mixture of spins (⟨S²⟩ is 0.96, against 0.75 for a pure doublet), and no energy is corrected for that. Its own record has more doubts.", "ωB97M-V": 12.07, "PBE0-D3(BJ)": 11.76, "r²SCAN-D4": 11.93, "B2GP-PLYP-D3(BJ)": 11.92, "CCSD(T)": 11.94}, {"member": "e⁻ + TaCl(OEt) → Ta(OEt)⁺ + Cl + 2 e⁻ (X = OEt, ethoxo)", "note": "The methods disagree on the spin of TaCl(OEt): the quartet is lower in PBE0-D3(BJ) and r²SCAN-D4, by up to 0.14 eV. The relaxed TaCl(OEt) is taken as the doublet in every method. In ωB97M-V, TaCl(OEt) is a mixture of spins (⟨S²⟩ is 0.96, against 0.75 for a pure doublet), and no energy is corrected for that. Its own record has more doubts.", "ωB97M-V": 11.98, "PBE0-D3(BJ)": 11.66, "r²SCAN-D4": 11.83, "B2GP-PLYP-D3(BJ)": 11.83, "CCSD(T)": 11.87}], "agreement": {"margin": 0.05, "all methods": {"on_each_member's_sign": {"agree": 11, "disagree": 0}, "on_each_pair's_order": {"agree": 42, "disagree": 2, "too_close_to_tell": 11}}, "PBE0-D3(BJ) against ωB97M-V": {"on_each_member's_sign": {"agree": 11, "disagree": 0}, "on_each_pair's_order": {"agree": 43, "disagree": 2, "too_close_to_tell": 10}, "mean_difference": -0.123, "mean_absolute_difference_as_percent_of_the_mean_size": 1.3, "mean_absolute_difference_in_changes_between_members_as_percent_of_their_mean_size": 55.1}, "r²SCAN-D4 against ωB97M-V": {"on_each_member's_sign": {"agree": 11, "disagree": 0}, "on_each_pair's_order": {"agree": 45, "disagree": 1, "too_close_to_tell": 9}, "mean_difference": -0.0118, "mean_absolute_difference_as_percent_of_the_mean_size": 1.0, "mean_absolute_difference_in_changes_between_members_as_percent_of_their_mean_size": 46.0}, "B2GP-PLYP-D3(BJ) against ωB97M-V": {"on_each_member's_sign": {"agree": 11, "disagree": 0}, "on_each_pair's_order": {"agree": 44, "disagree": 1, "too_close_to_tell": 10}, "mean_difference": -0.0482, "mean_absolute_difference_as_percent_of_the_mean_size": 0.7, "mean_absolute_difference_in_changes_between_members_as_percent_of_their_mean_size": 30.1}, "CCSD(T) against ωB97M-V": {"on_each_member's_sign": {"agree": 11, "disagree": 0}, "on_each_pair's_order": {"agree": 44, "disagree": 1, "too_close_to_tell": 10}, "mean_difference": -0.0273, "mean_absolute_difference_as_percent_of_the_mean_size": 0.4, "mean_absolute_difference_in_changes_between_members_as_percent_of_their_mean_size": 20.3}}}, {"quantity": "the threshold at 0 K of dissociative attachment, with the electron on what remains, in eV", "methods_and_checks": ["A threshold is the least energy that an electron has to bring for the parts at rest, with no barrier or resonance calculated, and a negative one means that the step gives out energy. Single points in PySCF, in a triple-zeta basis with diffuse functions (quadruple zeta for CCSD(T)), on ωB97X-D3(BJ) structures, with a shared spin–orbit shift and, unless the value is vertical, zero-point energy. A member may never have been made. Each ion has the lowest form that any start reached. Other isomers weren't searched for, and may lie lower. Thresholds of attachment aren't checked against measurements."], "members": [{"member": "e⁻ + TaHCl → TaH⁻ + Cl (X = H)", "note": "The doublet of TaHCl lies too close to its quartet to be sure of its spin.", "ωB97M-V": 4.02, "PBE0-D3(BJ)": 4.14, "r²SCAN-D4": 4.22, "B2GP-PLYP-D3(BJ)": 4.17, "CCSD(T)": 3.92}, {"member": "e⁻ + TaMeCl → TaMe⁻ + Cl (X = Me)", "note": "The methods disagree on the spin of TaMeCl: the doublet is lower in ωB97M-V, by up to 0.07 eV. The relaxed TaMeCl is taken as the quartet in every method.", "ωB97M-V": 4.2, "PBE0-D3(BJ)": 4.32, "r²SCAN-D4": 4.39, "B2GP-PLYP-D3(BJ)": 4.35, "CCSD(T)": 4.08}, {"member": "e⁻ + TaEtCl → TaEt⁻ + Cl (X = Et)", "note": "TaEtCl has 2 further Ta–H contacts at a bonding distance (2.09 Å). The methods disagree on the spin of TaEtCl: the quartet is lower in PBE0-D3(BJ), by up to 0.05 eV. The relaxed TaEtCl is taken as the doublet in every method. In the reference determinant of CCSD(T), TaEtCl is a mixture of spins (⟨S²⟩ is 1.05, against 0.75 for a pure doublet), which makes CCSD(T) less sure.", "ωB97M-V": 4.73, "PBE0-D3(BJ)": 4.6, "r²SCAN-D4": 4.76, "B2GP-PLYP-D3(BJ)": 4.8, "CCSD(T)": 4.53}, {"member": "e⁻ + TaFCl → TaF⁻ + Cl (X = F)", "note": "The doublet of TaFCl lies too close to its quartet to be sure of its spin.", "ωB97M-V": 4.27, "PBE0-D3(BJ)": 4.47, "r²SCAN-D4": 4.61, "B2GP-PLYP-D3(BJ)": 4.5, "CCSD(T)": 4.28}, {"member": "e⁻ + TaCl2 → TaCl⁻ + Cl (X = Cl)", "note": "The methods disagree on the spin of TaCl2: the doublet is lower in ωB97M-V, by up to 0.03 eV. The relaxed TaCl2 is taken as the quartet in every method. The spin–orbit shift, which is only rough for a transition metal's ions, is 0.40 eV for this value.", "ωB97M-V": 3.79, "PBE0-D3(BJ)": 4.05, "r²SCAN-D4": 4.19, "B2GP-PLYP-D3(BJ)": 3.99, "CCSD(T)": 3.86}, {"member": "e⁻ + TaClBr → TaBr⁻ + Cl (X = Br)", "note": "The methods disagree on the spin of TaClBr: the doublet is lower in ωB97M-V, by up to 0.02 eV. The relaxed TaClBr is taken as the quartet in every method. The spin–orbit shift, which is only rough for a transition metal's ions, is 0.39 eV for this value.", "ωB97M-V": 3.67, "PBE0-D3(BJ)": 3.94, "r²SCAN-D4": 4.09, "B2GP-PLYP-D3(BJ)": 3.88, "CCSD(T)": 3.74}, {"member": "e⁻ + TaCl(NH2) → Ta(NH2)⁻ + Cl (X = NH2, amido)", "note": "The methods disagree on the spin of TaCl(NH2): the quartet is lower in PBE0-D3(BJ) and r²SCAN-D4, by up to 0.13 eV. The relaxed TaCl(NH2) is taken as the doublet in every method. In ωB97M-V, TaCl(NH2) is a mixture of spins (⟨S²⟩ is 0.95, against 0.75 for a pure doublet), and no energy is corrected for that.", "ωB97M-V": 4.86, "PBE0-D3(BJ)": 4.72, "r²SCAN-D4": 4.89, "B2GP-PLYP-D3(BJ)": 4.89, "CCSD(T)": 4.65}, {"member": "e⁻ + TaCl(NMe2) → Ta(NMe2)⁻ + Cl (X = NMe2, dimethylamido)", "note": "The methods disagree on the spin of TaCl(NMe2): the quartet is lower in PBE0-D3(BJ) and r²SCAN-D4, by up to 0.08 eV. The relaxed TaCl(NMe2) is taken as the doublet in every method. In ωB97M-V, TaCl(NMe2) is a mixture of spins (⟨S²⟩ is 0.94, against 0.75 for a pure doublet), and no energy is corrected for that.", "ωB97M-V": 4.9, "PBE0-D3(BJ)": 4.8, "r²SCAN-D4": 4.97, "B2GP-PLYP-D3(BJ)": 4.97, "CCSD(T)": 4.75}, {"member": "e⁻ + TaCl(OH) → Ta(OH)⁻ + Cl (X = OH, hydroxo)", "note": "The methods disagree on the spin of TaCl(OH): the doublet is lower in ωB97M-V, by up to 0.12 eV. The relaxed TaCl(OH) is taken as the quartet in every method.", "ωB97M-V": 4.58, "PBE0-D3(BJ)": 4.74, "r²SCAN-D4": 4.86, "B2GP-PLYP-D3(BJ)": 4.81, "CCSD(T)": 4.57}, {"member": "e⁻ + TaCl(OMe) → Ta(OMe)⁻ + Cl (X = OMe, methoxo)", "note": "The methods disagree on the spin of TaCl(OMe): the quartet is lower in PBE0-D3(BJ) and r²SCAN-D4, by up to 0.14 eV. The relaxed TaCl(OMe) is taken as the doublet in every method. In ωB97M-V, TaCl(OMe) is a mixture of spins (⟨S²⟩ is 0.96, against 0.75 for a pure doublet), and no energy is corrected for that.", "ωB97M-V": 5.13, "PBE0-D3(BJ)": 5.0, "r²SCAN-D4": 5.17, "B2GP-PLYP-D3(BJ)": 5.22, "CCSD(T)": 4.98}, {"member": "e⁻ + TaCl(OEt) → Ta(OEt)⁻ + Cl (X = OEt, ethoxo)", "note": "The methods disagree on the spin of TaCl(OEt): the quartet is lower in PBE0-D3(BJ) and r²SCAN-D4, by up to 0.14 eV. The relaxed TaCl(OEt) is taken as the doublet in every method. In ωB97M-V, TaCl(OEt) is a mixture of spins (⟨S²⟩ is 0.96, against 0.75 for a pure doublet), and no energy is corrected for that.", "ωB97M-V": 5.14, "PBE0-D3(BJ)": 5.01, "r²SCAN-D4": 5.18, "B2GP-PLYP-D3(BJ)": 5.23, "CCSD(T)": 4.99}], "agreement": {"margin": 0.05, "all methods": {"on_each_member's_sign": {"agree": 11, "disagree": 0}, "on_each_pair's_order": {"agree": 50, "disagree": 1, "too_close_to_tell": 4}}, "PBE0-D3(BJ) against ωB97M-V": {"on_each_member's_sign": {"agree": 11, "disagree": 0}, "on_each_pair's_order": {"agree": 51, "disagree": 1, "too_close_to_tell": 3}, "mean_difference": 0.0455, "mean_absolute_difference_as_percent_of_the_mean_size": 3.6, "mean_absolute_difference_in_changes_between_members_as_percent_of_their_mean_size": 31.5}, "r²SCAN-D4 against ωB97M-V": {"on_each_member's_sign": {"agree": 11, "disagree": 0}, "on_each_pair's_order": {"agree": 50, "disagree": 1, "too_close_to_tell": 4}, "mean_difference": 0.185, "mean_absolute_difference_as_percent_of_the_mean_size": 4.1, "mean_absolute_difference_in_changes_between_members_as_percent_of_their_mean_size": 28.8}, "B2GP-PLYP-D3(BJ) against ωB97M-V": {"on_each_member's_sign": {"agree": 11, "disagree": 0}, "on_each_pair's_order": {"agree": 52, "disagree": 0, "too_close_to_tell": 3}, "mean_difference": 0.138, "mean_absolute_difference_as_percent_of_the_mean_size": 3.1, "mean_absolute_difference_in_changes_between_members_as_percent_of_their_mean_size": 13.7}, "CCSD(T) against ωB97M-V": {"on_each_member's_sign": {"agree": 11, "disagree": 0}, "on_each_pair's_order": {"agree": 52, "disagree": 0, "too_close_to_tell": 3}, "mean_difference": -0.0855, "mean_absolute_difference_as_percent_of_the_mean_size": 2.5, "mean_absolute_difference_in_changes_between_members_as_percent_of_their_mean_size": 19.2}}}]}